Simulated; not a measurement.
{"formula": "Rb2K2OI2", "space_group": "I4/mmm", "property": "point defect", "of": {"defect": "Te on I's site"}, "method": {"name": "HSE06 supercell at one k-point, with the atoms held where r²SCAN+rVV10 left them after a search in PBEsol, and corrected for its size", "program": "VASP 6.6.1, with our DFT code for the band gap and the permittivities, and pydefect 0.10.1 for the correction", "known_error": "Only two deep acceptors' levels were checked, which were 0.06 and 0.13 eV deeper than measured; it binds localised holes less deeply than our study in r²SCAN, by up to 2 eV in the widest gaps."}, "notes": ["Charges from +1 to −1 were calculated, in a supercell of 56 atoms whose images lie 10.6 Å apart. There, at one mean-value k-point, away from Γ, VASP relaxed eight defect structures with PBEsol, and then, with r²SCAN+rVV10, the best at each charge that the defect held. A relaxation stops, often at its first step in the second functional, once it is predicted to gain under 4 meV more in the first or 8 meV in the second, and that gain is counted. One that runs out of steps may have up to 50 meV left. The size correction (after Kumagai and Oba) uses a static permittivity of 5.6 to 6.0 by axis.", "VASP then ran HSE06 on four of the defect's structures and on the perfect cell, with the atoms held. Those are the states that were stable in r²SCAN or might become so, and the hybrid hasn't tested any other charge. The valence-band top is the perfect cell's highest level, moved by r²SCAN's step from its k-point to the true top, and the gap of 2.4 eV is HSE06's by our DFT code. These values leave out spin–orbit coupling, which hardly changes the ground state's gap.", "The remaining notes are on the crystal's structure and ground state.", "The gap in r²SCAN+rVV10 is typically 20 to 30% too narrow, by our tests."], "caution": "Some of these results are doubtful; see the notes after them.", "structure": {"cell": {"a": 5.289, "c": 17.948}, "sites": [["Rb", "4e", 0, 0, 0.1495], ["K", "4c", 0, 0.5, 0], ["O", "2a", 0, 0, 0], ["I", "4e", 0, 0, 0.3583]], "relaxed_in": "r²SCAN+rVV10", "starting_structure": "a calculated one, made by putting other elements into a structure from the Materials Project or the Crystallography Open Database and relaxing it with the learned potential PET-OMat"}, "values": {"stable_charges": null, "transition_levels": null}, "ground_state": {"method": "r²SCAN+rVV10", "program": "our DFT code", "energy_above_hull_meV_per_atom": 0, "magnetic_order": "none"}, "notes_on_the_results": {"notes": ["Its levels in HSE06 aren't settled, since not every run finished soundly.", "Counting from the valence-band top, the study from r²SCAN+rVV10's energies, in the same gap, has (0/−1) at 0.96 eV. That study's energy at a charge of 0 isn't plain r²SCAN's, whose self-interaction tends to spread a carrier. The trapped hole's energy is taken from its orbital, as calculated in the same structure without that carrier.", "These further numbers aren't settled. By HSE06's own states, at 0 and −1, (0/−1) lies 0.47 eV above the valence-band top."]}, "run_times": {"this_property": ["Our DFT code, r²SCAN single point, 2 runs (7 atoms): 6 s (147 k-points) and 7 s (36 k-points) on 4 vCPUs.", "Our DFT code, r²SCAN single point with band energies, 3 runs (7 atoms): from 5 s (36 k-points, bands at 4 k-points) to 11 s (72 k-points, bands at 4 k-points) on 4 vCPUs, summing to 27 s.", "Our DFT code, HSE06 single point (7 atoms, 75 k-points): 34 s on 16 vCPUs (Intel Xeon).", "Our DFT code, r²SCAN DFPT Γ-point phonons, permittivity and Born charges with their ground state (7 atoms, 75 k-points, further k-points of its own for the field's response): 29 s on 16 vCPUs (Intel Xeon).", "pydefect, finite-size charge corrections, 16 runs: 2 to 4 s each on 4 vCPUs, summing to 50 s.", "Its runs, timed or not, include those on the perfect crystal, and the semilocal search for the defect's structures."]}}